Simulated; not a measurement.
{"formula": "Li3Cd2RhO6", "space_group": "C2/m", "property": "plasma frequency and Fermi velocity", "method": {"name": "r²SCAN", "program": "The DFT code and BoltzTraP2 26.3.1", "known_error": "In our tests on 28 metals, its plasma frequencies missed the measured ones by 13% in the median and were mostly too high, most of all in the magnets Fe and FeSn, at 1.7 and 2.6 times the measured."}, "notes": ["BoltzTraP2 interpolated the bands from 5414 irreducible k-points. The sums over the Fermi surface are at 300 K, without spin–orbit coupling. The plasma frequency is Drude's, unscreened. All electrons are taken to have one mean free path λ, which isn't calculated. Correlations that make electrons heavier are left out.", "These are the figures of the magnetic order that is given, and can change much with that order.", "The remaining notes are on the crystal's structure and ground state.", "Without a U, r²SCAN can turn an insulating oxide or halide with moments into a metal.", "r²SCAN can give a metal moments that are too large, or that the real one lacks, and can choose the wrong order."], "caution": "Some of these results are doubtful; see the notes after them.", "structure": {"cell": {"a": 5.453, "b": 9.84, "c": 5.123, "beta": 109.02}, "sites": [["Li", "2a", 0, 0, 0], ["Li", "4g", 0, 0.3689, 0], ["Cd", "4h", 0, 0.1712, 0.5], ["Rh", "2d", 0, 0.5, 0.5], ["O", "4i", 0.273, 0, 0.7326], ["O", "8j", 0.2159, 0.359, 0.7417]], "relaxed_in": "r²SCAN", "starting_structure": "a calculated one from the Alexandria database"}, "values": {"plasma_frequency_eV": 1.09, "rms_fermi_velocity_1e5_m_per_s": 1.68, "resistivity_times_mean_free_path_1e-16_ohm_m2": 74.9, "lowest_plasma_frequency_eV": 0.07, "highest_plasma_frequency_eV": 1.54, "resistivity_times_mean_free_path_along_best_axis_1e-16_ohm_m2": 38.4, "resistivity_times_mean_free_path_along_worst_axis_1e-16_ohm_m2": null}, "ground_state": {"method": "r²SCAN", "program": "dft", "energy_above_hull_meV_per_atom": 74, "magnetic_order": "antiferromagnetic", "kind_of_order_is_decided_in_this_method": false}, "notes_on_the_results": {"notes": ["The plasma frequency is 1.54 eV along a, 1.10 along b and 0.07 normal to the ab plane, with a root mean square of 1.09. On their own k-mesh, these sums have 0.17 states per eV and atom at the Fermi level.", "The resistivity times λ is 38.4 × 10⁻¹⁶ Ω m² along a, 71.6 along b and 14000 normal to the ab plane, with a harmonic mean of 74.9. A product of over 999 isn't given as a value, since it is only rough, and the k-mesh's noise can make it far too low.", "A plasma frequency under 0.2 eV may be mostly the k-mesh's noise.", "In this method it has few carriers, whose number rests on a slight overlap of the bands, so these figures are only rough.", "The remaining notes are on the crystal's structure and ground state.", "The magnetic order is undecided, since the lowest states are too close to rank with confidence.", "The ground state leaves out spin–orbit coupling, which is strong on Rh, and can change or remove the moments, and with them the order and any gap."]}, "run_times": {"this_property": ["r²SCAN single point with band energies, 20 runs (24 atoms, 405 k-points, spin-polarised): from 28 s (bands at 346 k-points) to 2.3 min (bands at 320 k-points) on 16 vCPUs, summing to 28 min.", "BoltzTraP2, band interpolation and Boltzmann transport, 4 runs (24 atoms, 6 bands): from 3 s (93 irreducible k-points) to 14 s (1,845 irreducible k-points) on 4 vCPUs (AMD EPYC), summing to 26 s.", "BoltzTraP2, band interpolation and Boltzmann transport (24 atoms, 6 bands, 5,414 irreducible k-points): 75 s on 32 vCPUs (AMD EPYC).", "Together these used 8.1 vCPU-hours."]}}